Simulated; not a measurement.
{"formula": "ZnGeO3", "space_group": "Pnma", "property": "infrared spectrum", "method": {"name": "r²SCAN, from the harmonic vibrations at Γ and the Born charges", "program": "dft", "known_error": "In our tests of r²SCAN on 200 measured infrared and Raman lines of 41 crystals, half of the frequencies were within 1.6% and nine in ten within 7%, soft ones worst, but no intensity was compared with a measurement."}, "notes": ["By symmetry, the optical modes are 7Ag + 5B1g + 7B2g + 5B3g, seen in Raman spectra alone; 9B1u + 7B2u + 9B3u, seen in infrared spectra alone; and 8Au, seen in neither.", "The lines are at their harmonic, transverse frequencies. Stability away from Γ wasn't calculated. Only some are described one by one, mostly the strongest. Intensities are areas, averaged over directions and for a mole of the formula as it's written. A relative one has the largest as 100, and is null where symmetry forbids the line. Brackets give the direction of the field that is absorbed. Only the main shares of the kinetic energy are given. A line with no motion named may still stretch bonds.", "The remaining notes are on the crystal's structure and ground state.", "The gap in r²SCAN is typically 20 to 30% too narrow, by our tests."], "caution": "Some of these results are doubtful; see the notes after them.", "values": {"infrared_active_lines": 25, "strongest_line_cm-1": 417, "its_intensity_km_per_mol": 542, "total_intensity_km_per_mol": 3841, "highest_polar_longitudinal_frequency_cm-1": 780, "lines": [{"frequency_cm-1": 44, "symmetry": "B2u (∥ b)", "relative_intensity": 44, "raman_active": false, "kinetic_energy": "O 65%, Zn 21%"}, {"frequency_cm-1": 240, "symmetry": "B2u (∥ b)", "relative_intensity": 65, "raman_active": false, "kinetic_energy": "Ge 67%, O 25%"}, {"frequency_cm-1": 281, "symmetry": "B1u (∥ c)", "relative_intensity": 47, "raman_active": false, "kinetic_energy": "Ge 61%, O 39%"}, {"frequency_cm-1": 310, "symmetry": "B3u (∥ a)", "relative_intensity": 39, "raman_active": false, "kinetic_energy": "O 69%, Ge 28%"}, {"frequency_cm-1": 340, "symmetry": "B3u (∥ a)", "relative_intensity": 90, "raman_active": false, "kinetic_energy": "Ge 48%, O 43%"}, {"frequency_cm-1": 417, "symmetry": "B2u (∥ b)", "relative_intensity": 100, "raman_active": false, "kinetic_energy": "O 62%, Ge 37%", "motion": "stretches Ge–O"}, {"frequency_cm-1": 440, "symmetry": "B1u (∥ c)", "relative_intensity": 85, "raman_active": false, "kinetic_energy": "O 82%"}, {"frequency_cm-1": 493, "symmetry": "B1u (∥ c)", "relative_intensity": 36, "raman_active": false, "kinetic_energy": "O 82%, Ge 17%"}, {"frequency_cm-1": 667, "symmetry": "B3u (∥ a)", "relative_intensity": 38, "raman_active": false, "kinetic_energy": "O 95%", "motion": "stretches Ge–O"}, {"frequency_cm-1": 759, "symmetry": "B3g", "relative_intensity": null, "raman_active": true, "kinetic_energy": "O 100%", "motion": "stretches Ge–O"}], "all_absorbing_lines_cm-1": [44, 115, 130, 184, 198, 200, 240, 254, 281, 310, 312, 318, 340, 362, 376, 417, 440, 493, 521, 549, 618, 625, 642, 667, 722], "their_relative_intensities": [44, 8, 3, 8, 7, 16, 65, 2, 47, 39, 21, 8, 90, 3, 25, 100, 85, 36, 8, 1, 20, 13, 0, 38, 23]}, "structure": {"cell": {"a": 5.073, "b": 7.314, "c": 4.992}, "sites": [["Zn", "4c", 0.0392, 0.25, 0.4952], ["Ge", "4a", 0, 0, 0], ["O", "4c", 0.4418, 0.25, 0.6141], ["O", "8d", 0.191, 0.5608, 0.6849]], "relaxed_in": "r²SCAN", "starting_structure": "a calculated one from the Materials Cloud three-dimensional crystals database, as copied in the data set Massive Atomic Diversity"}, "ground_state": {"method": "r²SCAN", "program": "dft", "energy_above_hull_meV_per_atom": 100, "magnetic_order": "none"}, "notes_on_the_results": {"notes": ["The second strongest line, at 340 cm⁻¹, is 90% as strong as the strongest, so a small error could make them change places.", "The Born charges, as means over directions and each element's atoms, are 2.40 for Zn, 4.28 for Ge and −2.23 for O.", "The polar mode at 44 cm⁻¹ is so soft that a small error in the forces would move it far.", "The remaining notes are on the crystal's structure and ground state.", "Another structure of this formula, one from the Materials Project in space group R-3, lies 84 meV per atom below the crystal."]}, "run_times": {"this_property": ["r²SCAN DFPT Γ-point phonons, permittivity and Born charges with their ground state (20 atoms, 90 k-points, 480-point k-mesh for the field's response in a reduced basis): 7.3 min on 16 vCPUs (AMD EPYC)."]}}